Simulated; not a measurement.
{"material": "amorphous Ti₉₁Si₉ oxide", "family": "optical oxide films and glasses", "design": {"base": "Ti", "second": "Si", "second_percent": 9, "third": null, "third_percent": 0, "fourth": null, "fourth_percent": 0}, "nominal_atomic_percent": {"O": 66.67, "Si": 3.0, "Ti": 30.33}, "method": "One cell of this glass, which learned potentials quenched from the melt and DFT then relaxed. One cell's values scatter about the glass's. Springs kept the hot anions from pairing. So fast a quench leaves more disorder than a real glass has, and the composition may really crystallise or unmix. VASP then calculated the cells in r²SCAN+rVV10 at one k-point, without spin. A cell counts as relaxed if no force is over 0.15 eV/Å. A learned potential proposes how the ions follow a strain or a field, and directions in which it slides are pinned. That can leave one cell's modulus a fifth too high. The moduli are Voigt's averages, an upper bound. Neighbours are counted within 1.32 times the cation's usual distance to its three nearest anions, and their means are over the cations. The mean bond length averages each kind of bond's median. The formation energy is from the elements' crystals and molecules, whose runs had their own cutoff and k-meshes, with no correction. The electrons' responses are plain r²SCAN's. The spectrum is of independent electrons on a finer mesh, with the empty bands raised by HSE06's shift. Tauc's line is fitted where α is 30,000 to 200,000 per cm, and no gap is given where it ends well below the cells' lowest transitions. The index is at 633 nm, from ε∞ in a finite field, with that spectrum's dispersion.", "check_against_measurements": {"summary": "Against measurements on dense films and bulk glasses of oxides and oxynitrides, this method's mean error, and its root-mean-square error in a change, were: density 1% low and 5% (45 cases); Young's modulus 18% low and 21% (29 cases); index 1% high and 3% (34 cases); dielectric constant κ 3% low and 37% (76 cases); Tauc gap 13% low and 23% (31 cases, and 1 with no value). Over amorphous materials of all sorts, they were 1% high and 2% for 50 bond lengths, and 1% high and 13% for 53 coordination numbers. No formation energy or thermal conductivity was compared.", "properties": {"density": {"bar": "met", "least_change_taken_as_resolved": "12%"}, "Young's modulus": {"bar": "missed, with an error in a change of 21% (23% among films), against a bar of 11% and 64% for predicting no change", "least_change_taken_as_resolved": "26%"}, "refractive index": {"bar": "missed, with an error in a change of 4.1% among films, against a bar of 3.5% and 19% for predicting no change", "least_change_taken_as_resolved": "7%"}, "dielectric constant κ": {"bar": "missed, with an error in a change of 37% (45% among films), against a bar of 15% and 90% for predicting no change", "least_change_taken_as_resolved": "57%"}, "Tauc gap": {"bar": "missed, with an error in a change of 23%, against a bar of 9% and 39% for predicting no change", "least_change_taken_as_resolved": "26%"}, "mean bond length": {"bar": "missed, with an error in a change of 2.7% among films, against a bar of 2% and 22% for predicting no change", "least_change_taken_as_resolved": "4%"}, "mean coordination number": {"bar": "missed, with an error in a change of 13% (15% among films), against a bar of 10% and 69% for predicting no change", "least_change_taken_as_resolved": "17%"}}}, "atoms_in_the_cell": {"O": 66, "Si": 3, "Ti": 30}, "density_g_per_cm3": 3.874, "youngs_modulus_gpa": 140.879, "mean_coordination": 5.606, "mean_bond_length_angstrom": 1.93, "formation_energy_ev_per_atom": -3.257, "static_dielectric_constant": 34.206, "refractive_index": 2.383, "tauc_gap_ev": 4.099, "bulk_modulus_gpa": 112.423, "shear_modulus_gpa": 54.556, "electronic_dielectric_constant": 5.336, "hse06_gap_between_levels_at_gamma_ev": 4.208, "failures": [], "structure_from_the_learned_potential": {"cubic_cell_side_angstrom": 10.325, "positions_angstrom": {"O": [[6.356, 1.587, 4.956], [2.782, 5.844, 8.972], [6.859, 3.961, 5.695], [8.747, 3.09, 7.057], [9.352, 10.313, 8.948], [0.819, 2.794, 5.442], [5.429, 6.768, 7.956], [5.807, 3.353, 0.748], [0.056, 0.532, 6.452], [7.497, 8.44, 7.854], [4.426, 0.666, 9.866], [8.413, 7.107, 2.451], [3.49, 8.859, 2.185], [9.009, 1.053, 1.318], [8.137, 6.066, 4.62], [7.116, 6.877, 10.279], [0.438, 4.828, 8.419], [2.556, 6.12, 6.427], [3.395, 2.94, 9.755], [10.203, 5.729, 6.043], [8.975, 3.696, 4.227], [3.373, 3.981, 1.855], [6.9, 4.725, 2.64], [7.875, 9.589, 2.996], [3.989, 8.536, 9.927], [4.551, 6.16, 3.402], [1.469, 8.347, 0.631], [7.929, 5.747, 7.552], [5.626, 9.936, 7.855], [9.099, 3.733, 1.472], [5.914, 8.281, 2.141], [1.869, 9.912, 8.953], [1.113, 3.783, 0.386], [6.96, 1.637, 9.669], [5.411, 2.23, 7.619], [4.62, 6.038, 0.711], [2.005, 6.227, 1.481], [0.15, 5.677, 2.862], [7.795, 4.292, 9.73], [5.069, 3.263, 3.48], [7.291, 1.984, 2.63], [3.223, 7.63, 4.635], [6.678, 9.598, 0.153], [9.341, 8.585, 0.571], [6.179, 8.041, 5.069], [2.383, 4.975, 4.136], [1.216, 2.229, 8.062], [4.443, 9.825, 4.533], [3.343, 2.053, 4.809], [4.667, 5.4, 5.768], [0.381, 8.59, 2.997], [1.812, 10.227, 4.168], [1.257, 8.533, 6.032], [3.849, 8.517, 7.098], [5.34, 4.451, 8.67], [8.929, 8.67, 5.294], [7.878, 0.84, 7.229], [9.504, 1.134, 3.95], [0.798, 2.899, 2.828], [4.785, 0.749, 2.192], [1.329, 0.732, 1.303], [0.304, 7.672, 8.369], [9.793, 6.109, 0.337], [3.04, 3.716, 7.251], [9.596, 2.45, 9.683], [3.008, 0.525, 6.844]], "Si": [[10.227, 2.631, 4.16], [8.369, 0.757, 2.778], [3.425, 5.988, 4.851]], "Ti": [[3.153, 6.899, 0.135], [2.358, 2.254, 6.327], [0.214, 2.167, 1.019], [5.882, 8.307, 7.004], [4.733, 1.315, 3.957], [8.714, 5.285, 2.962], [7.384, 10.061, 8.68], [9.69, 1.547, 7.825], [4.974, 4.771, 2.018], [0.22, 7.235, 1.618], [2.001, 3.662, 8.927], [1.762, 9.626, 2.359], [4.887, 9.758, 0.93], [1.818, 4.585, 2.469], [6.758, 5.692, 8.941], [4.133, 5.386, 7.493], [7.832, 7.928, 4.186], [3.609, 9.896, 8.516], [0.953, 6.312, 7.308], [6.749, 3.341, 3.94], [2.947, 9.297, 5.675], [8.597, 4.839, 6.176], [0.345, 9.041, 9.478], [6.865, 2.276, 6.636], [9.671, 4.517, 9.953], [0.185, 9.634, 5.128], [4.721, 8.115, 3.497], [7.599, 8.191, 1.028], [7.592, 2.725, 0.648], [5.135, 2.54, 9.463]]}}, "structure_relaxed_by_dft": {"cubic_cell_side_angstrom": 10.336, "positions_angstrom": {"O": [[6.35, 1.581, 4.97], [2.824, 5.843, 9.0], [6.863, 3.958, 5.684], [8.765, 3.113, 7.056], [9.356, 0.002, 8.964], [0.812, 2.797, 5.437], [5.434, 6.786, 7.977], [5.803, 3.358, 0.749], [0.06, 0.535, 6.472], [7.525, 8.457, 7.846], [4.434, 0.664, 9.875], [8.439, 7.099, 2.451], [3.498, 8.867, 2.194], [9.041, 1.083, 1.32], [8.126, 6.06, 4.605], [7.147, 6.909, 10.281], [0.462, 4.896, 8.412], [2.556, 6.116, 6.436], [3.396, 2.943, 9.751], [10.19, 5.774, 6.027], [8.973, 3.691, 4.216], [3.367, 3.969, 1.844], [6.903, 4.715, 2.632], [7.911, 9.58, 2.965], [4.001, 8.548, 9.95], [4.555, 6.172, 3.398], [1.478, 8.365, 0.654], [7.917, 5.743, 7.554], [5.643, 9.94, 7.867], [9.108, 3.745, 1.458], [5.928, 8.276, 2.152], [1.869, 9.942, 8.98], [1.101, 3.791, 0.357], [6.968, 1.644, 9.689], [5.414, 2.224, 7.628], [4.64, 6.036, 0.716], [2.009, 6.231, 1.484], [0.15, 5.658, 2.863], [7.8, 4.312, 9.746], [5.069, 3.259, 3.476], [7.295, 1.966, 2.633], [3.234, 7.639, 4.649], [6.691, 9.608, 0.154], [9.36, 8.604, 0.593], [6.188, 8.061, 5.064], [2.388, 4.983, 4.123], [1.204, 2.267, 8.07], [4.428, 9.842, 4.548], [3.331, 2.042, 4.819], [4.682, 5.424, 5.777], [0.403, 8.556, 3.017], [1.796, 10.212, 4.205], [1.254, 8.506, 6.081], [3.837, 8.525, 7.126], [5.348, 4.458, 8.673], [8.944, 8.661, 5.298], [7.884, 0.866, 7.26], [9.51, 1.123, 3.96], [0.784, 2.884, 2.812], [4.795, 0.741, 2.198], [1.33, 0.717, 1.319], [0.294, 7.688, 8.436], [9.795, 6.106, 0.359], [3.056, 3.708, 7.245], [9.58, 2.476, 9.688], [3.009, 0.524, 6.866]], "Si": [[10.228, 2.626, 4.156], [8.389, 0.747, 2.773], [3.433, 5.991, 4.851]], "Ti": [[3.172, 6.906, 0.145], [2.339, 2.252, 6.339], [0.238, 2.165, 1.004], [5.909, 8.318, 7.018], [4.722, 1.318, 3.963], [8.724, 5.271, 2.92], [7.393, 10.078, 8.703], [9.691, 1.576, 7.851], [4.981, 4.743, 2.005], [0.228, 7.233, 1.627], [2.016, 3.702, 8.919], [1.77, 9.612, 2.379], [4.894, 9.774, 0.924], [1.814, 4.587, 2.462], [6.756, 5.707, 8.964], [4.143, 5.403, 7.502], [7.848, 7.912, 4.192], [3.605, 9.905, 8.521], [0.932, 6.41, 7.256], [6.759, 3.329, 3.936], [2.958, 9.299, 5.689], [8.592, 4.85, 6.171], [0.347, 9.075, 9.522], [6.864, 2.283, 6.644], [9.688, 4.541, 9.916], [0.187, 9.631, 5.174], [4.741, 8.116, 3.514], [7.614, 8.208, 1.051], [7.612, 2.742, 0.645], [5.133, 2.545, 9.474]]}}, "run_times": ["melt and quench on the learned potential PET-MAD-S 1.6 (with VASP's single points, to correct its pressure), 6 runs (99 atoms): 3,518 to 5,826 s each on 4 vCPUs (AMD EPYC, Intel Xeon).", "r²SCAN+rVV10 relaxation in VASP, 6 runs (99 atoms): 695 to 7,401 s each on 16 vCPUs (AMD EPYC, Intel Xeon).", "r²SCAN response to a field in VASP, 4 runs (99 atoms): 951 to 2,224 s each on 16 vCPUs (AMD EPYC, Intel Xeon).", "r²SCAN+rVV10 force constants in VASP, 4 runs (99 atoms): 1,464 to 2,707 s each on 16 vCPUs (AMD EPYC, Intel Xeon).", "r²SCAN+rVV10 elastic constants in VASP, 5 runs (99 atoms): 1,475 to 3,162 s each on 16 vCPUs (AMD EPYC, Intel Xeon).", "HSE06 levels in VASP, 4 runs (99 atoms): 191 to 323 s each on 16 vCPUs (AMD EPYC).", "r²SCAN optical spectrum in VASP, 4 runs (99 atoms): 635 to 1,106 s each on 16 vCPUs (AMD EPYC, Intel Xeon).", "r²SCAN+rVV10 elastic constants in VASP, with no result: 1,509 s on 16 vCPUs (AMD EPYC)."]}